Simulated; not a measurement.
{"formula": "La2RhAuC", "space_group": "P4/mmm", "property": "Mössbauer parameters", "of": {"nucleus": "197Au"}, "method": {"name": "r²SCAN", "program": "dft", "known_error": "Those of linear gold(I) were 11 to 38% too small, and those of square-planar gold(III) up to 1.9 mm/s off, most of all where the measured one is near zero."}, "notes": ["Spin–orbit coupling is left out, which can move the gradients at and beside Au. In our tests it moved some heavy elements' by next to nothing, and Bi's in Bi₂Se₃ by over half.", "The line was fitted to shifts from −1.47 to +2.45 mm/s, so one outside that range may be further off."], "values": {"sites": {"Au": {"isomer_shift_mm_per_s": null, "quadrupole_splitting_mm_per_s": -0.62, "Vzz_1e21_V_per_m2": -5.88, "asymmetry": 0, "Vzz_axis": "along c"}}}, "structure": {"cell": {"a": 5.357, "c": 3.87}, "sites": [["La", "2e", 0, 0.5, 0.5], ["Rh", "1a", 0, 0, 0], ["Au", "1c", 0.5, 0.5, 0], ["C", "1b", 0, 0, 0.5]], "relaxed_in": "r²SCAN", "starting_structure": "a calculated one from the Alexandria database"}, "ground_state": {"method": "r²SCAN", "program": "dft", "energy_above_hull_meV_per_atom": 67, "magnetic_order": "none"}, "notes_on_the_results": {"notes": ["The parameters are for atoms at rest. Velocities are for the γ ray of 77.3 keV. The splitting has the sign of eQVzz, for the ground level's tabulated quadrupole moment Q of +547 mb (Stone, IAEA, INDC(NDS)-0833, 2021).", "At Au the isomer shift comes out as +6.71 mm/s.", "By Löwdin's projections in the DFT code, Au's d orbitals hold 9.65 electrons, and dxy + dx²−y² − (dxz + dyz)/2 − dz² is +0.02, with z along the axis of Vzz. These counts move charge from anions to cations, so they compare only between sites with like neighbours, and to about 0.03 electron. A positive imbalance makes Vzz more positive, but uneven p orbitals, which aren't counted, often outweigh it.", "The isomer shift is against a source in Pt, from the density at the nucleus by a straight line that is fitted to the measured shifts of 12 sites. It misses those by nearly a fifth of their range, so the shift isn't given as a value."]}, "run_times": {"this_property": ["r²SCAN single point with electric field gradients (5 atoms, 3,388 k-points): 58 s on 4 vCPUs (Intel Xeon).", "r²SCAN single point with electric field gradients on a coarser k-mesh as a check (5 atoms, 1,584 k-points): 52 s on 4 vCPUs (Intel Xeon).", "r²SCAN single point (5 atoms, 784 k-points): 27 s on 4 vCPUs (Intel Xeon).", "Together these used 9.1 vCPU-minutes."]}}